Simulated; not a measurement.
{"formula": "TlSrAlF6", "space_group": "Imma", "property": "electric field gradients and quadrupole couplings", "method": {"name": "r²SCAN", "program": "dft", "known_error": "In our tests on 74 crystals, 83 quadrupole couplings of various elements lay typically 10% from the measured ones, and within 25% four times in five, though small ones can be far off."}, "notes": ["The gradients are for atoms at rest. Vzz is the tensor's principal value of largest size. A coupling is the size of eQVzz/h, for the isotope's tabulated quadrupole moment Q (Stone, IAEA, INDC(NDS)-0833, 2021). A site's number counts its element's sites in the structure's order.", "Spin–orbit coupling is left out, which can move the gradients at and beside Tl. In our tests it moved some heavy elements' by next to nothing, and Bi's in Bi₂Se₃ by over half.", "We haven't compared a gradient at Tl with measurement, so the known error doesn't cover it.", "The remaining notes are on the crystal's structure and ground state.", "Without spin–orbit coupling, the gap in r²SCAN of a halide of Tl or Pb is typically about 10% too narrow.", "With spin–orbit coupling a gap in r²SCAN is usually too narrow, so it needn't be nearer the real one than the gap without."], "caution": "Some of these results are doubtful; see the notes after them.", "values": {"sites": {"Tl": {"Vzz_1e21_V_per_m2": -9.25, "asymmetry": 0.31}, "Sr": {"Vzz_1e21_V_per_m2": 7.94, "asymmetry": 0.54, "isotope": "87Sr", "quadrupole_coupling_size_MHz": 58.6, "highest_NQR_line_MHz": 9.52}, "Al": {"Vzz_1e21_V_per_m2": 2.74, "asymmetry": 0.0, "Vzz_axis": "towards a neighbouring F", "isotope": "27Al", "quadrupole_coupling_size_MHz": 9.72, "highest_NQR_line_MHz": 2.92}, "F1": {"Vzz_1e21_V_per_m2": 8.34, "asymmetry": 0.23}, "F2": {"Vzz_1e21_V_per_m2": 0.61, "asymmetry": 0.92}, "F3": {"Vzz_1e21_V_per_m2": 5.73, "asymmetry": 0.23}}}, "structure": {"cell": {"a": 7.208, "b": 8.038, "c": 9.798}, "sites": [["Tl", "4e", 0, 0.25, 0.594], ["Sr", "4a", 0, 0, 0], ["Al", "4c", 0.25, 0.25, 0.25], ["F", "4e", 0, 0.25, 0.2002], ["F", "4e", 0, 0.25, 0.8734], ["F", "16j", 0.2158, 0.0932, 0.3764]], "relaxed_in": "r²SCAN", "starting_structure": "a calculated one from the Alexandria database"}, "ground_state": {"method": "r²SCAN", "program": "dft", "energy_above_hull_meV_per_atom": 30, "magnetic_order": "none"}, "notes_on_the_results": {"notes": ["Among the atoms of Al, Vzz lies along 2 different directions.", "By Löwdin's projections, Al's p orbital along the axis of Vzz holds 0.36 electrons, and the two across it 0.38 each on average. These counts move charge from anions to cations, so they compare only between sites with like neighbours, and to about 0.03 electron. In our tests an imbalance of under 0.2 electron followed the gradient poorly.", "Where the asymmetry is near 1, Vzz's sign and axis say little."]}, "run_times": {"this_property": ["r²SCAN single point with electric field gradients (18 atoms, 5×5×5 k-mesh): 13 s on 4 vCPUs (Intel Xeon).", "r²SCAN single point (18 atoms, 5×5×5 k-mesh): 18 s on 4 vCPUs (Intel Xeon).", "Together these used 2.1 vCPU-minutes."]}}